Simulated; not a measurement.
{"formula": "CdZnSe2", "space_group": "P-4m2", "property": "point defect", "of": {"defect": "Se vacancy"}, "method": {"name": "HSE06 supercell at one k-point, with the atoms held where r²SCAN+rVV10 left them after a search in PBEsol, and corrected for its size", "program": "VASP 6.6.1, with our DFT code for the band gap and the permittivities, and pydefect 0.10.1 for the correction", "known_error": "Seven anion vacancies' levels were 0.5 eV from measured ones on average."}, "notes": ["Charges from +2 to 0 were calculated, in a supercell of 48 atoms whose images lie 11.0 Å apart. There, at one mean-value k-point, away from Γ, VASP relaxed seven defect structures with PBEsol, and then, with r²SCAN+rVV10, the best at each charge that the defect held. A relaxation stops, often at its first step in the second functional, once it is predicted to gain under 4 meV more in the first or 8 meV in the second, and that gain is counted. One that runs out of steps may have up to 50 meV left. The size correction (after Kumagai and Oba) uses a static permittivity of 9.6 to 9.8 by axis.", "The remaining notes are on the crystal's structure and ground state.", "The gap in r²SCAN+rVV10 is typically 20 to 30% too narrow, by our tests."], "caution": "Some of these results are doubtful; see the notes after them.", "structure": {"cell": {"a": 4.125, "c": 5.939}, "sites": [["Cd", "1a", 0, 0, 0], ["Zn", "1c", 0.5, 0.5, 0.5], ["Se", "2g", 0, 0.5, 0.2739]], "relaxed_in": "r²SCAN+rVV10", "starting_structure": "a calculated one from the Materials Project"}, "values": {"host_band_gap_eV": 1.84, "stable_charges": [2, 0], "further_charges_may_be_stable": true, "transition_levels": [{"charges": "+2/0", "above_valence_band_eV": 1.01, "below_conduction_band_eV": 0.83}]}, "ground_state": {"method": "r²SCAN+rVV10", "program": "our DFT code", "energy_above_hull_meV_per_atom": 14, "magnetic_order": "none"}, "notes_on_the_results": {"notes": ["VASP then ran HSE06 on three of the defect's structures and on the perfect cell, with the atoms held. Those are the states that were stable in r²SCAN or might become so, and the hybrid hasn't tested any other charge. The valence-band top is the perfect cell's highest level, moved by r²SCAN's step from its k-point to the true top, and the gap of 1.8 eV is HSE06's by our DFT code.", "As the Fermi level rises through the gap, the defect's charge goes from +2 to 0. (+2/0) lies 1.01 eV above the valence-band top and 0.83 eV below the conduction-band bottom. It takes more than one electron at once (negative U), and there the charge +1 lies 0.35 eV higher. No negative state was found to be stable in the gap.", "Counting from the valence-band top, the study from r²SCAN+rVV10's energies, in the same gap, has (+2/0) at 0.81 eV.", "At a charge of +2, its 2 nearest Zn (at first 2.46 Å away) move about 0.65 Å outwards, and its 2 nearest Cd (at first 2.63 Å away) move about 0.55 Å outwards. At a charge of 0, its 2 nearest Zn (at first 2.46 Å away) move about 0.5 Å outwards, and its 2 nearest Cd (at first 2.63 Å away) move about 0.75 Å inwards.", "No run was made at a negative charge, since the search stops where PBEsol shows no level of the defect's own for more electrons, so such a state isn't ruled out. Not every starting structure settled in the search for a distortion that traps an electron at a charge of +2, so a lower state at a charge of +1 may have been missed.", "The remaining notes are on the crystal's structure and ground state.", "Another structure of this formula, one built by analogy in space group I-42d, lies 10 meV per atom below the crystal."]}, "run_times": {"this_property": ["Our DFT code, r²SCAN single point, 2 runs (4 atoms): 8 s (96 k-points) and 8 s (392 k-points) on 4 vCPUs (AMD EPYC).", "Our DFT code, r²SCAN single point with band energies, 3 runs (4 atoms): from 6 s (96 k-points, bands at 3 k-points) to 13 s (245 k-points, bands at 4 k-points) on 4 vCPUs, summing to 28 s.", "Our DFT code, HSE06 single point (4 atoms, 245 k-points): 20 s on 16 vCPUs (AMD EPYC).", "Our DFT code, r²SCAN DFPT Γ-point phonons, permittivity and Born charges with their ground state (4 atoms, 216 k-points, 1,000-point k-mesh for the density and further k-points of its own for the field's response): 3.3 min on 4 vCPUs (Intel Xeon).", "pydefect, finite-size charge corrections, 9 runs: 2 to 3 s each on 4 vCPUs, summing to 21 s.", "Its runs, timed or not, include those on the perfect crystal, and the semilocal search for the defect's structures."]}}